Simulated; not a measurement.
{"material": "Ge/In₀.₁₂₅Al₀.₃₇₅Ga₀.₅As on Ge(110)", "family": "junctions between semiconductors of different families", "design": {"substrate": "Ge", "face": "110", "first": "Ge", "second": "In0.125Al0.375Ga0.5As"}, "junction": "Ge/In₀.₁₂₅Al₀.₃₇₅Ga₀.₅As on Ge(110)", "substrate": "Ge", "face": "110", "method": "VASP. Each layer is strained to the substrate's lattice and relaxed in r²SCAN+rVV10. Its band edges are HSE06's, plus the shift that spin–orbit coupling gives the valence edge in r²SCAN. A superlattice of the two, relaxed in r²SCAN, lines them up. An alloy's conduction edge is the centre of its lowest unfolded valley. Its valence edge comes from the centre of its cell's three top levels, split again by the standard three-band formula, with its parents' calculated splitting under this strain and the cell's own strength of spin–orbit coupling.", "check_against_measurements": {"summary": "Against 14 measured junctions between families, the barrier for holes missed by 0.38 eV on average and by up to 0.75. Ten have germanium or its tin alloy as one side, six of them from one laboratory, and all ten steps came out too large in size. Only two join a III–V to a II–VI, and both came out about 0.2 eV too small. The other two, with silicon and copper chloride, came out 0.6 eV too small, and silicon-rich layers were left out of these rules after that was seen. Ten were measured on (001), where the offset depends on the interface's make-up, and all were calculated on (110). Barriers for electrons missed by 0.34 on average, their changes were no better than predicting none, and the gaps weren't scored.", "properties": {"barrier for holes": {"bar": "missed, with values 0.38 eV off on average against a bar of 0.34, though its error in a change is 0.17 where predicting no change has 0.49", "least_change_taken_as_resolved": "0.65 eV"}}, "failed": {"barrier for electrons": "an error in a change of 0.34 eV, against a bar of 0.17 and 0.33 for predicting no change"}}, "limits": "The atoms are at rest and the interfaces abrupt. Each layer is taken as coherent and uniform, whether or not it could be grown so. This method's gaps are mostly too small, by up to about 0.3 eV in cubic III–V compounds, 0.5 in cubic II–VI ones and 0.9 in ZnO, so it can close a narrow gap that is really open. Real interfaces between families mix and dope each other, which is left out. Against the centre of the top levels in cells of 256 atoms, in r²SCAN without spin–orbit coupling, an alloy's valence edge was mostly within 0.04 eV, but up to 0.12 too low in alloys of very unlike anions, whose highest, partly localised level lay up to 0.18 above it. The small cell also mixes the valleys, so the conduction edge can lie 0.3 eV above the cell's lowest level, and is then uncertain by about 0.1.", "definition": "A barrier is the step in energy that a carrier meets in passing from the first layer into the second, as the mean of the superlattice's two interfaces. For electrons it is the second layer's conduction edge less the first's, and for holes the first layer's valence edge less the second's.", "barriers_eV": {"HSE06": {"electrons": 0.249, "holes": 0.73}, "HSE06 with spin–orbit coupling": {"electrons": 0.249, "holes": 0.736}}, "alignment_as_calculated": "of type I, with both carriers in the first layer, though its smaller barrier is near enough to zero for the method's error to change the type", "first_layer": {"material": "Ge", "cell": "four atoms", "unstrained_a_by_Vegards_law_A": 5.65, "mean_strain_in_plane_percent": 0.0, "strain_along_growth_axis_percent": -0.0, "mean_tensile_stress_in_plane_GPa": -0.1, "mean_bond_lengths_A": {"Ge–Ge": 2.447}, "band_gap_eV": {"HSE06": 0.812, "HSE06 with spin–orbit coupling": 0.716}, "HSE06_valleys_above_conduction_edge_eV": {"L": [-0.0, -0.0, 0.0, 0.0], "Γ": [0.09], "Δ": [0.24, 0.24, 0.24], "X": [0.44, 0.44, 0.44]}, "r2SCAN_splitting_of_top_two_valence_bands_eV": 0.0, "structure_before_relaxing": {"cell_A": [[3.995, 0.0, 0.0], [0.0, 5.65, 0.0], [0.0, 0.0, 3.995]], "symbols": ["Ge", "Ge", "Ge", "Ge"], "positions_A": [[0.0, 0.0, 0.999], [0.0, 1.412, 2.996], [1.998, 2.825, 2.996], [1.998, 4.238, 0.999]]}, "structure_after_relaxing": {"cell_A": [[3.995, 0.0, 0.0], [0.0, 5.65, 0.0], [0.0, 0.0, 3.995]], "symbols": ["Ge", "Ge", "Ge", "Ge"], "positions_A": [[0.0, 0.0, 0.999], [0.0, 1.412, 2.996], [1.998, 2.825, 2.996], [1.998, 4.238, 0.999]]}}, "second_layer": {"material": "In0.125Al0.375Ga0.5As", "cell": "one special quasirandom structure of 32 atoms", "unstrained_a_by_Vegards_law_A": 5.711, "mean_strain_in_plane_percent": -1.07, "strain_along_growth_axis_percent": 0.64, "mean_tensile_stress_in_plane_GPa": -1.7, "mean_bond_lengths_A": {"Al–As": 2.446, "Ga–As": 2.444, "In–As": 2.576}, "band_gap_eV": {"HSE06": 1.791, "HSE06 with spin–orbit coupling": 1.701}, "HSE06_valleys_above_conduction_edge_eV": {"Γ": [0.0], "X": [0.18, 0.18, 0.11], "Δ": [0.24, 0.24, 0.14], "L": [0.33, 0.33, 0.15, 0.19]}, "splitting_of_top_two_valence_bands_from_its_parents_under_this_strain_eV": 0.078, "small_cells_own_highest_level_above_the_valence_edge_eV": -0.024, "structure_before_relaxing": {"cell_A": [[7.99, 0.0, 0.0], [0.0, 11.3, 0.0], [0.0, 0.0, 8.129]], "symbols": ["In", "As", "Ga", "As", "In", "As", "Ga", "As", "Ga", "As", "Ga", "As", "Al", "As", "Al", "As", "Ga", "As", "Ga", "As", "Al", "As", "Al", "As", "Ga", "As", "Al", "As", "Ga", "As", "Al", "As"], "positions_A": [[0.0, 0.0, 1.016], [0.0, 1.412, 3.048], [1.998, 2.825, 3.048], [1.998, 4.238, 1.016], [0.0, 0.0, 5.08], [0.0, 1.412, 7.113], [1.998, 2.825, 7.113], [1.998, 4.238, 5.08], [0.0, 5.65, 1.016], [0.0, 7.062, 3.048], [1.998, 8.475, 3.048], [1.998, 9.888, 1.016], [0.0, 5.65, 5.08], [0.0, 7.062, 7.113], [1.998, 8.475, 7.113], [1.998, 9.888, 5.08], [3.995, 0.0, 1.016], [3.995, 1.412, 3.048], [5.993, 2.825, 3.048], [5.993, 4.238, 1.016], [3.995, 0.0, 5.08], [3.995, 1.412, 7.113], [5.993, 2.825, 7.113], [5.993, 4.238, 5.08], [3.995, 5.65, 1.016], [3.995, 7.062, 3.048], [5.993, 8.475, 3.048], [5.993, 9.888, 1.016], [3.995, 5.65, 5.08], [3.995, 7.062, 7.113], [5.993, 8.475, 7.113], [5.993, 9.888, 5.08]]}, "structure_after_relaxing": {"cell_A": [[7.99, 0.0, 0.0], [0.0, 11.3, 0.0], [0.0, 0.0, 8.128]], "symbols": ["In", "As", "Ga", "As", "In", "As", "Ga", "As", "Ga", "As", "Ga", "As", "Al", "As", "Al", "As", "Ga", "As", "Ga", "As", "Al", "As", "Al", "As", "Ga", "As", "Al", "As", "Ga", "As", "Al", "As"], "positions_A": [[0.0, 0.009, 1.017], [-0.001, 1.581, 3.048], [2.037, 2.884, 3.046], [2.013, 4.257, 1.016], [0.001, 0.006, 5.08], [-0.001, 1.583, 7.112], [2.039, 2.881, 7.113], [2.011, 4.256, 5.08], [0.001, 5.657, 1.019], [0.002, 7.053, 3.048], [2.03, 8.428, 3.045], [2.087, 9.794, 1.015], [-0.0, 5.658, 5.079], [-0.001, 7.052, 7.113], [2.023, 8.428, 7.113], [2.09, 9.79, 5.08], [3.991, 0.005, 1.019], [3.995, 1.405, 3.049], [5.952, 2.887, 3.045], [5.977, 4.256, 1.015], [3.992, -0.0, 5.079], [3.996, 1.401, 7.112], [5.953, 2.882, 7.112], [5.979, 4.255, 5.08], [3.994, 5.659, 1.018], [4.002, 7.012, 3.049], [5.971, 8.439, 3.046], [5.899, 9.795, 1.015], [3.994, 5.653, 5.079], [3.995, 7.012, 7.111], [5.966, 8.432, 7.114], [5.897, 9.791, 5.081]]}}, "superlattice_before_relaxing": {"cell_A": [[7.99, 0.0, 0.0], [0.0, 11.3, 0.0], [0.0, 0.0, 32.236]], "symbols": ["Ge", "Ge", "Ge", "Ge", "Ge", "Ge", "Ge", "Ge", "Ge", "Ge", "Ge", "Ge", "Ge", "Ge", "Ge", "Ge", "Ge", "Ge", "Ge", "Ge", "Ge", "Ge", "Ge", "Ge", "Ge", "Ge", "Ge", "Ge", "Ge", "Ge", "Ge", "Ge", "Ge", "Ge", "Ge", "Ge", "Ge", "Ge", "Ge", "Ge", "Ge", "Ge", "Ge", "Ge", "Ge", "Ge", "Ge", "Ge", "Ge", "Ge", "Ge", "Ge", "Ge", "Ge", "Ge", "Ge", "Ge", "Ge", "Ge", "Ge", "Ge", "Ge", "Ge", "Ge", "In", "As", "Ga", "As", "In", "As", "Ga", "As", "Ga", "As", "Ga", "As", "Al", "As", "Al", "As", "Ga", "As", "Ga", "As", "Al", "As", "Al", "As", "Ga", "As", "Al", "As", "Ga", "As", "Al", "As", "In", "As", "Ga", "As", "In", "As", "Ga", "As", "Ga", "As", "Ga", "As", "Al", "As", "Al", "As", "Ga", "As", "Ga", "As", "Al", "As", "Al", "As", "Ga", "As", "Al", "As", "Ga", "As", "Al", "As"], "positions_A": [[7.99, 0.0, 0.999], [7.99, 1.412, 2.996], [1.998, 2.825, 2.996], [1.998, 4.238, 0.999], [7.99, 0.0, 4.994], [7.99, 1.412, 6.992], [1.998, 2.825, 6.992], [1.998, 4.238, 4.994], [7.99, 0.0, 8.989], [7.99, 1.412, 10.987], [1.998, 2.825, 10.987], [1.998, 4.238, 8.989], [7.99, 0.0, 12.984], [7.99, 1.412, 14.982], [1.998, 2.825, 14.982], [1.998, 4.238, 12.984], [7.99, 5.65, 0.999], [7.99, 7.062, 2.996], [1.998, 8.475, 2.996], [1.998, 9.888, 0.999], [7.99, 5.65, 4.994], [7.99, 7.062, 6.992], [1.998, 8.475, 6.992], [1.998, 9.888, 4.994], [7.99, 5.65, 8.989], [7.99, 7.062, 10.987], [1.998, 8.475, 10.987], [1.998, 9.888, 8.989], [7.99, 5.65, 12.984], [7.99, 7.062, 14.982], [1.998, 8.475, 14.982], [1.998, 9.888, 12.984], [3.995, 0.0, 0.999], [3.995, 1.412, 2.996], [5.993, 2.825, 2.996], [5.993, 4.238, 0.999], [3.995, 0.0, 4.994], [3.995, 1.412, 6.992], [5.993, 2.825, 6.992], [5.993, 4.238, 4.994], [3.995, 0.0, 8.989], [3.995, 1.412, 10.987], [5.993, 2.825, 10.987], [5.993, 4.238, 8.989], [3.995, 0.0, 12.984], [3.995, 1.412, 14.982], [5.993, 2.825, 14.982], [5.993, 4.238, 12.984], [3.995, 5.65, 0.999], [3.995, 7.062, 2.996], [5.993, 8.475, 2.996], [5.993, 9.888, 0.999], [3.995, 5.65, 4.994], [3.995, 7.062, 6.992], [5.993, 8.475, 6.992], [5.993, 9.888, 4.994], [3.995, 5.65, 8.989], [3.995, 7.062, 10.987], [5.993, 8.475, 10.987], [5.993, 9.888, 8.989], [3.995, 5.65, 12.984], [3.995, 7.062, 14.982], [5.993, 8.475, 14.982], [5.993, 9.888, 12.984], [0.0, 0.009, 16.997], [7.989, 1.581, 19.029], [2.037, 2.884, 19.027], [2.013, 4.257, 16.996], [0.001, 0.006, 21.06], [7.989, 1.583, 23.092], [2.039, 2.881, 23.094], [2.011, 4.256, 21.061], [0.001, 5.657, 17.0], [0.002, 7.053, 19.029], [2.03, 8.428, 19.025], [2.087, 9.794, 16.995], [7.99, 5.658, 21.06], [7.989, 7.052, 23.093], [2.023, 8.428, 23.093], [2.09, 9.79, 21.061], [3.991, 0.005, 17.0], [3.995, 1.405, 19.03], [5.952, 2.887, 19.026], [5.977, 4.256, 16.996], [3.992, 11.3, 21.06], [3.996, 1.401, 23.092], [5.953, 2.882, 23.093], [5.979, 4.255, 21.061], [3.994, 5.659, 16.998], [4.002, 7.012, 19.029], [5.971, 8.439, 19.027], [5.899, 9.795, 16.995], [3.994, 5.653, 21.059], [3.995, 7.012, 23.092], [5.966, 8.432, 23.094], [5.897, 9.791, 21.061], [0.0, 0.009, 25.125], [7.989, 1.581, 27.157], [2.037, 2.884, 27.155], [2.013, 4.257, 25.124], [0.001, 0.006, 29.188], [7.989, 1.583, 31.22], [2.039, 2.881, 31.222], [2.011, 4.256, 29.188], [0.001, 5.657, 25.128], [0.002, 7.053, 27.157], [2.03, 8.428, 27.153], [2.087, 9.794, 25.123], [7.99, 5.658, 29.188], [7.989, 7.052, 31.221], [2.023, 8.428, 31.221], [2.09, 9.79, 29.189], [3.991, 0.005, 25.128], [3.995, 1.405, 27.157], [5.952, 2.887, 27.154], [5.977, 4.256, 25.124], [3.992, 11.3, 29.188], [3.996, 1.401, 31.22], [5.953, 2.882, 31.221], [5.979, 4.255, 29.188], [3.994, 5.659, 25.126], [4.002, 7.012, 27.157], [5.971, 8.439, 27.154], [5.899, 9.795, 25.123], [3.994, 5.653, 29.187], [3.995, 7.012, 31.22], [5.966, 8.432, 31.222], [5.897, 9.791, 29.189]]}, "superlattice_after_relaxing": {"cell_A": [[7.99, 0.0, 0.0], [0.0, 11.3, 0.0], [0.0, 0.0, 32.236]], "symbols": ["Ge", "Ge", "Ge", "Ge", "Ge", "Ge", "Ge", "Ge", "Ge", "Ge", "Ge", "Ge", "Ge", "Ge", "Ge", "Ge", "Ge", "Ge", "Ge", "Ge", "Ge", "Ge", "Ge", "Ge", "Ge", "Ge", "Ge", "Ge", "Ge", "Ge", "Ge", "Ge", "Ge", "Ge", "Ge", "Ge", "Ge", "Ge", "Ge", "Ge", "Ge", "Ge", "Ge", "Ge", "Ge", "Ge", "Ge", "Ge", "Ge", "Ge", "Ge", "Ge", "Ge", "Ge", "Ge", "Ge", "Ge", "Ge", "Ge", "Ge", "Ge", "Ge", "Ge", "Ge", "In", "As", "Ga", "As", "In", "As", "Ga", "As", "Ga", "As", "Ga", "As", "Al", "As", "Al", "As", "Ga", "As", "Ga", "As", "Al", "As", "Al", "As", "Ga", "As", "Al", "As", "Ga", "As", "Al", "As", "In", "As", "Ga", "As", "In", "As", "Ga", "As", "Ga", "As", "Ga", "As", "Al", "As", "Al", "As", "Ga", "As", "Ga", "As", "Al", "As", "Al", "As", "Ga", "As", "Al", "As", "Ga", "As", "Al", "As"], "positions_A": [[7.991, 0.031, 1.075], [7.987, 1.509, 3.012], [1.995, 2.918, 2.994], [2.01, 4.284, 0.97], [7.988, 0.091, 4.996], [7.988, 1.51, 6.979], [1.997, 2.92, 6.993], [1.998, 4.328, 4.992], [7.988, 0.091, 8.96], [7.989, 1.496, 10.946], [1.995, 2.909, 10.995], [1.998, 4.328, 8.997], [7.989, 0.099, 12.937], [7.989, 1.52, 14.899], [2.016, 2.88, 14.951], [2.006, 4.342, 12.986], [7.984, 5.675, 1.015], [7.99, 7.164, 2.97], [1.993, 8.586, 2.986], [1.994, 9.919, 0.936], [7.989, 5.741, 4.971], [7.989, 7.15, 6.979], [1.997, 8.564, 6.994], [1.994, 9.978, 4.997], [7.989, 5.74, 8.985], [7.989, 7.15, 10.989], [1.993, 8.57, 11.001], [1.994, 9.978, 8.994], [7.989, 5.745, 12.995], [7.99, 7.088, 15.04], [2.01, 8.485, 14.963], [1.995, 9.982, 13.01], [3.994, 0.027, 1.014], [3.997, 1.509, 2.972], [5.993, 2.926, 2.993], [5.979, 4.273, 0.955], [3.994, 0.089, 4.974], [3.994, 1.503, 6.978], [5.989, 2.92, 6.995], [5.989, 4.328, 4.994], [3.993, 0.09, 8.982], [3.994, 1.496, 10.987], [5.992, 2.91, 10.996], [5.989, 4.328, 8.998], [3.994, 0.095, 12.996], [3.993, 1.438, 15.039], [5.972, 2.879, 14.951], [5.981, 4.342, 12.987], [4.0, 5.687, 1.055], [3.993, 7.182, 2.991], [5.995, 8.585, 2.985], [5.995, 9.92, 0.935], [3.994, 5.744, 4.976], [3.993, 7.151, 6.978], [5.99, 8.563, 6.994], [5.994, 9.976, 4.996], [3.993, 5.744, 8.979], [3.993, 7.165, 10.968], [5.994, 8.57, 11.0], [5.992, 9.978, 8.993], [3.993, 5.752, 12.952], [3.994, 7.07, 14.995], [5.979, 8.483, 14.959], [5.993, 9.982, 13.008], [-0.003, -0.019, 16.943], [7.991, 1.491, 19.032], [2.039, 2.792, 19.042], [2.005, 4.204, 17.023], [0.003, -0.084, 21.067], [7.992, 1.484, 23.112], [2.04, 2.787, 23.094], [2.01, 4.17, 21.071], [0.002, 5.629, 16.998], [0.004, 6.959, 19.067], [2.037, 8.321, 19.043], [2.084, 9.757, 17.055], [7.991, 5.568, 21.086], [7.991, 6.969, 23.105], [2.025, 8.341, 23.091], [2.095, 9.704, 21.064], [3.994, -0.025, 17.0], [3.996, 1.318, 19.068], [5.953, 2.793, 19.039], [5.985, 4.205, 17.022], [3.995, 11.212, 21.082], [4.0, 1.313, 23.105], [5.959, 2.786, 23.093], [5.984, 4.167, 21.07], [3.994, 5.628, 16.958], [4.006, 6.901, 19.048], [5.969, 8.329, 19.045], [5.901, 9.752, 17.052], [3.996, 5.56, 21.082], [3.998, 6.926, 23.107], [5.968, 8.345, 23.091], [5.896, 9.704, 21.062], [0.001, -0.078, 25.159], [7.991, 1.492, 27.202], [2.037, 2.8, 27.145], [2.013, 4.167, 25.117], [0.003, -0.084, 29.243], [7.996, 1.453, 31.332], [2.026, 2.836, 31.251], [2.003, 4.157, 29.18], [0.002, 5.565, 25.126], [0.003, 6.965, 27.148], [2.033, 8.333, 27.128], [2.09, 9.708, 25.114], [7.993, 5.561, 29.165], [7.989, 7.004, 31.17], [2.007, 8.415, 31.212], [2.092, 9.703, 29.144], [3.993, -0.084, 25.132], [3.996, 1.325, 27.151], [5.955, 2.801, 27.14], [5.982, 4.165, 25.114], [3.991, 11.207, 29.163], [3.989, 1.353, 31.168], [5.966, 2.808, 31.219], [5.988, 4.158, 29.173], [3.997, 5.564, 25.134], [4.005, 6.914, 27.168], [5.971, 8.344, 27.131], [5.899, 9.708, 25.115], [3.993, 5.557, 29.207], [3.995, 6.993, 31.215], [5.983, 8.418, 31.212], [5.896, 9.709, 29.146]]}, "run_times": ["r²SCAN+rVV10 relaxation of a strained layer in VASP, 2 runs (4 to 32 atoms): 65 to 1,290 s each on 16 vCPUs (Intel Xeon).", "r²SCAN and HSE06 levels of a strained layer in VASP, 2 runs (4 to 32 atoms): 246 to 1,122 s each on 16 vCPUs (AMD EPYC, Intel Xeon).", "r²SCAN levels of a strained layer, without and with spin–orbit coupling, in VASP, 2 runs (4 to 32 atoms): 62 to 526 s each on 16 vCPUs (Intel Xeon).", "r²SCAN relaxation of the superlattice in VASP (128 atoms): 2,143 s on 60 vCPUs (AMD EPYC)."]}